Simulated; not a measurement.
{"formula": "SrIr2Ge2", "space_group": "I4/mmm", "property": "Seebeck coefficient against doping and temperature", "of": {"carriers": "holes"}, "method": {"name": "Boltzmann equation at a constant relaxation time, on HSE06's bands with spin–orbit coupling, as our own script fitted them to its levels and r²SCAN's", "program": "The DFT code and BoltzTraP2 26.3.1", "known_error": "In our tests on five undoped semimetals at 300 K, it had the wrong sign in two, and missed the measured coefficients by 8 to 79 μV/K, while it gave another, Fe₂VAl, a false gap of about 1 eV. In later tests with the DFT code on ScAs and WSi₂, whose bands overlap by over 1 eV, it had the right signs, and missed their small coefficients by up to 7 μV/K. Our only test on a doped crystal whose bands overlap by over 0.1 eV in r²SCAN was Cu₃SbSe₄, which is really a semiconductor, and there it missed measured coefficients by up to 370 μV/K."}, "notes": ["Each mass is that of one parabolic band with as many holes and the same conductivity or Seebeck coefficient. Those are of the holes alone, and count the undoped crystal's own among them. The Seebeck mass is null where no such band was found.", "The values without an axis are for grains of all orientations side by side.", "While one sign of carrier conducts, the coefficient depends on how the relaxation time changes with energy, and not on its length. The second set of values has scattering in proportion to the density of states, which in doped crystals missed measurements by more, nearly always falling short, and sometimes had the wrong sign. Among undoped semimetals it had the measured sign in CoSi, NbP, NbAs, TaAs and ScAs, but on r²SCAN's bands not in Fe₂VAl.", "Doping only moves the Fermi level in the static crystal's bands, which is crude at 10²¹ per cm³. Phonon drag and polarons are left out, and whether the crystal can be so doped or so heated isn't calculated."], "caution": "Some of these results are doubtful; see the notes after them.", "structure": {"cell": {"a": 4.2, "c": 10.794}, "sites": [["Sr", "2a", 0, 0, 0], ["Ir", "4d", 0, 0.5, 0.25], ["Ge", "4e", 0, 0, 0.3687]], "relaxed_in": "r²SCAN", "starting_structure": "a calculated one from the Materials Project"}, "values": {"net_doping_per_cm3": [1e+18, 1e+19, 1e+20, 1e+21], "seebeck_coefficient_microvolt_per_K": {"300 K": [-1, -1, -1, -1], "600 K": [-1, -1, -1, -1], "900 K": [-2, -2, -2, -2]}, "seebeck_coefficient_with_scattering_by_density_of_states_microvolt_per_K": {"300 K": [0, 0, 0, -2], "600 K": [0, 0, -1, -4], "900 K": [-1, -1, -2, -6]}, "seebeck_coefficient_by_axis_microvolt_per_K": {"a": {"300 K": [-1, -1, -1, -2], "600 K": [-2, -2, -2, -3], "900 K": [-3, -3, -3, -3]}, "c": {"300 K": [0, 0, 0, 0], "600 K": [0, 0, 0, 0], "900 K": [-1, -1, -1, 0]}}, "conductivity_over_relaxation_time_1e18_per_ohm_m_s": {"300 K": [380, 380, 380, 380], "600 K": [380, 380, 380, 380], "900 K": [380, 380, 380, 380]}, "conductivity_over_relaxation_time_by_axis_1e18_per_ohm_m_s": {"a": {"300 K": [290, 290, 290, 280], "600 K": [290, 290, 290, 280], "900 K": [290, 290, 290, 280]}, "c": {"300 K": [560, 560, 560, 560], "600 K": [560, 560, 560, 560], "900 K": [560, 560, 560, 560]}}, "undoped_seebeck_coefficient_microvolt_per_K": {"300 K": -1, "600 K": -1, "900 K": -2}, "undoped_seebeck_coefficient_with_scattering_by_density_of_states_microvolt_per_K": {"300 K": 0, "600 K": 0, "900 K": -1}, "undoped_seebeck_coefficient_by_axis_microvolt_per_K": {"a": {"300 K": -1, "600 K": -2, "900 K": -3}, "c": {"300 K": 0, "600 K": 0, "900 K": -1}}, "undoped_conductivity_over_relaxation_time_1e18_per_ohm_m_s": {"300 K": 380, "600 K": 380, "900 K": 380}, "undoped_conductivity_over_relaxation_time_by_axis_1e18_per_ohm_m_s": {"a": {"300 K": 290, "600 K": 290, "900 K": 290}, "c": {"300 K": 560, "600 K": 560, "900 K": 560}}, "undoped_carriers_of_each_sign_per_cm3": {"300 K": 3.8e+21, "600 K": 3.8e+21, "900 K": 3.9e+21}, "fermi_level_below_the_valence_band_top_eV": {"300 K": [1.25, 1.25, 1.26, 1.35], "600 K": [1.25, 1.25, 1.26, 1.35], "900 K": [1.25, 1.26, 1.26, 1.35]}, "conductivity_mass_in_electron_masses": {"300 K": [0.47, 0.47, 0.47, 0.5], "600 K": [0.47, 0.47, 0.47, 0.51], "900 K": [0.47, 0.47, 0.48, 0.51]}, "seebeck_mass_in_electron_masses": {"300 K": [null, null, null, null], "600 K": [0.3, 0.3, 0.3, 0.28], "900 K": [0.31, 0.31, 0.31, 0.3]}, "overlap_of_these_bands_eV": 2.49}, "ground_state": {"method": "r²SCAN", "program": "dft", "energy_above_hull_meV_per_atom": 0, "magnetic_order": "none"}, "notes_on_the_results": {"notes": ["The bands are r²SCAN's, corrected by a fit to HSE06's own levels at 45 k-points. Near the edges the fit misses a point that is left out of it by about 8 meV, on average.", "The bands have an overlap of 2.49 eV, against an overlap of 2.19 eV in r²SCAN with spin–orbit coupling. A narrow gap or an overlap can change much with the method, and these results with it.", "Within 0.3 eV of their top, the valence bands have maxima at a point near k = (0.25, 0, 1) (4 valleys) and at a point near k = (0.17, 0.17, 1) (4 valleys, 0.08 eV lower). Here k is in the reciprocal axes of the conventional cell. Valleys with a barrier of under 15 meV between them count as one.", "BoltzTraP2 interpolated the bands from 786 k-points that symmetry leaves distinct, and misses further points in and around the overlap by about 6 meV.", "If the real crystal has a gap, even HSE06 may leave it too narrow or closed, since the structure was relaxed without one, which can move the bonds that set it.", "The undoped crystal's own electrons and holes change the coefficient by 10 μV/K or more up to 10²¹ per cm³ at 300 K, up to 10²¹ at 600 K and up to 10²¹ at 900 K, and the second set's often at heavier doping and lower temperature too. Those values, of which some even have their sign reversed, hang on the overlap, and on giving electrons and holes the same relaxation time.", "The undoped values hang on the overlap, and the coefficient above all on the assumption that electrons and holes have the same relaxation time.", "No doping that was calculated gives the coefficient the carriers' own sign, so they have no power factor."]}, "run_times": {"this_property": ["r²SCAN+SOC single point with band energies, 10 runs (5 atoms, 576 k-points): from 9 s (bands at 48 k-points) to 18 s (bands at 125 k-points) on 16 vCPUs (AMD EPYC), summing to 2.3 min.", "Gaussian-process model of a hybrid's correction to the bands, 3 runs: 1 to 2 s each on 4 vCPUs (AMD EPYC), summing to 4 s.", "HSE06+SOC single point with band energies, 2 runs (5 atoms, 75 k-points, light settings): 3.7 min (bands at 15 k-points) and 4.5 min (bands at 18 k-points) on 16 vCPUs (AMD EPYC).", "BoltzTraP2, band interpolation and Boltzmann transport (5 atoms, 9 bands, 786 irreducible k-points): 33 s on 4 vCPUs (AMD EPYC).", "BoltzTraP2, band interpolation and search for valleys (5 atoms, 9 bands, 786 irreducible k-points): 25 s on 4 vCPUs (AMD EPYC).", "Together these used 2.9 vCPU-hours."]}}